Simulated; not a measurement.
{"formula": "TaCrNi14", "space_group": "P4/mmm", "property": "Bader charges", "method": {"name": "r²SCAN, with Bader's analysis of the density", "program": "our DFT code", "known_error": "In our tests on over 100 crystals, our DFT code's and VASP's mean charges of an element differed by 0.01 e in the median, and by about 0.3 e at most, in perchlorates, where our DFT code's match a calculation with all the electrons."}, "notes": ["Sites are numbered by element in the order of the structure's list, and are given only where an element's atoms differ by 0.05 e or more.", "A Bader charge is not an oxidation state: in a salt it's usually smaller, and in an alloy it also counts how the atoms share the space.", "Our own script averages the atoms' charges, and gives any maximum of the density on a bond between two like atoms of a non-metal or metalloid to those atoms.", "Electrons between the atoms, as in an electride, count as an atom's unless the density has a maximum there.", "The values leave out spin–orbit coupling.", "The remaining notes are on the crystal's structure and ground state.", "r²SCAN puts the magnetic metals Cr, Fe and Co too low in energy beside many of their compounds, so one that has been made can seem unstable, most of all where that element is among its competing phases.", "r²SCAN can give a metal moments that are too large, or that the real one lacks, and can choose the wrong order."], "caution": "The crystal's structure or ground state is in some doubt; see the notes after the results.", "structure": {"cell": {"a": 5.002, "c": 7.054}, "sites": [["Ta", "1a", 0, 0, 0], ["Cr", "1c", 0.5, 0.5, 0], ["Ni", "1b", 0, 0, 0.5], ["Ni", "1d", 0.5, 0.5, 0.5], ["Ni", "2e", 0, 0.5, 0.5], ["Ni", "2f", 0, 0.5, 0], ["Ni", "8r", 0.2522, 0.2522, 0.2568]], "relaxed_in": "r²SCAN", "starting_structure": "a calculated one from the Alexandria database"}, "values": {"mean_charges_e": {"Ta": 1.33, "Cr": 0.89, "Ni": -0.16}, "charges_of_unlike_sites_e": {"Ni1": 0.03, "Ni2": -0.01, "Ni3": -0.01, "Ni4": -0.36, "Ni5": -0.19}, "mean_basin_volumes_Å3": {"Ta": 12.1, "Cr": 9.7, "Ni": 11.0}}, "ground_state": {"method": "r²SCAN", "program": "our DFT code", "energy_above_hull_meV_per_atom": 38, "magnetic_order": "ferrimagnetic", "kind_of_order_is_decided_in_this_method": false}, "notes_on_the_results": {"notes": ["The remaining notes are on the crystal's structure and ground state.", "The magnetic order is undecided, since the lowest states are too close to rank with confidence.", "In its magnetic order, a distortion shifts atoms by up to 0.01 Å, which is averaged out in the structure that is given."]}, "run_times": {"this_property": ["Our DFT code, r²SCAN single point with Bader charges (32 atoms, 432 k-points, spin-polarised): 2.9 min on 16 vCPUs (AMD EPYC)."]}}